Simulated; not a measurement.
{"formula": "TaNb3C2As2", "space_group": "P3m1", "property": "Bader charges", "method": {"name": "r²SCAN, with Bader's analysis of the density", "program": "our DFT code", "known_error": "In our tests on over 100 crystals, our DFT code's and VASP's mean charges of an element differed by 0.01 e in the median, and by about 0.3 e at most, in perchlorates, where our DFT code's match a calculation with all the electrons."}, "notes": ["Sites are numbered by element in the order of the structure's list, and are given only where an element's atoms differ by 0.05 e or more.", "A Bader charge is not an oxidation state: in a salt it's usually smaller, and in an alloy it also counts how the atoms share the space.", "Our own script averages the atoms' charges, and gives any maximum of the density on a bond between two like atoms of a non-metal or metalloid to those atoms.", "Electrons between the atoms, as in an electride, count as an atom's unless the density has a maximum there.", "The values leave out spin–orbit coupling."], "values": {"mean_charges_e": {"Ta": 1.64, "Nb": 1.49, "C": -1.9, "As": -1.14}, "charges_of_unlike_sites_e": {"C1": -1.87, "C2": -1.94}, "mean_basin_volumes_Å3": {"Ta": 12.4, "Nb": 12.5, "C": 11.9, "As": 20.4}}, "structure": {"cell": {"a": 3.34, "c": 11.866}, "sites": [["Ta", "1a", 0, 0, 0], ["Nb", "1a", 0, 0, 0.3113], ["Nb", "1b", "1/3", "2/3", 0.5001], ["Nb", "1b", "1/3", "2/3", 0.8119], ["C", "1c", "2/3", "1/3", 0.4056], ["C", "1c", "2/3", "1/3", 0.9084], ["As", "1a", 0, 0, 0.656], ["As", "1b", "1/3", "2/3", 0.1548]], "relaxed_in": "r²SCAN", "starting_structure": "a calculated one from the Open Quantum Materials Database"}, "ground_state": {"method": "r²SCAN", "program": "our DFT code", "energy_above_hull_meV_per_atom": 24, "magnetic_order": "none"}, "run_times": {"this_property": ["Our DFT code, r²SCAN single point with Bader charges (8 atoms, 972 k-points): 36 s on 4 vCPUs (AMD EPYC)."]}}